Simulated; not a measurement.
{"material": "amorphous Hf₅₂Sc₂₄Si₁₇Al₇ oxynitride with 50% N", "nominal_atomic_percent": {"Al": 2.83, "Hf": 21.0, "N": 29.81, "O": 29.81, "Sc": 9.69, "Si": 6.87}, "how_its_cells_were_made": "The learned potential PET-MAD-S 1.6 cooled 6 melts of about 102 atoms (starting temperature 4300 to 4500 K) at 94 to 300 K/ps, with its pressure corrected to DFT's, to 45% of their starting temperature, and then to 300 K in a few ps. VASP, in r²SCAN+rVV10 without spin, then relaxed each glass's atoms and volume at 0 K. Springs kept the hot anions from pairing. So fast a quench leaves more disorder than a real glass has, and the composition may really crystallise or unmix.", "cell": "Number 3 of 6. One cell's values scatter about the glass's.", "atoms_in_the_cell": {"Al": 3, "Hf": 22, "N": 31, "O": 31, "Sc": 10, "Si": 7}, "structure": {"method": "A learned potential's quench, last relaxed in r²SCAN+rVV10 by our DFT code.", "cubic_cell_side_angstrom": 10.848, "positions_angstrom": {"Al": [[6.59, 0.31, 10.51], [5.0, 1.36, 1.56], [3.51, 7.77, 2.97]], "Hf": [[0.95, 5.97, 4.09], [1.49, 10.52, 3.3], [1.01, 8.06, 0.95], [7.17, 1.66, 7.52], [2.11, 4.23, 9.93], [8.15, 6.21, 1.23], [9.39, 8.0, 3.52], [2.35, 7.88, 6.5], [6.03, 4.63, 6.8], [6.45, 9.18, 2.29], [4.74, 9.53, 8.05], [7.95, 3.05, 1.13], [0.4, 3.87, 6.67], [4.08, 2.08, 7.5], [4.92, 10.15, 5.0], [9.86, 0.45, 5.24], [8.47, 8.51, 9.92], [5.24, 3.7, 10.08], [8.08, 4.71, 4.45], [9.26, 7.13, 6.76], [10.39, 1.89, 9.65], [5.29, 4.42, 2.68]], "N": [[0.42, 3.52, 8.76], [6.26, 2.09, 0.28], [5.48, 10.5, 1.06], [10.23, 6.67, 2.08], [6.01, 4.98, 4.51], [10.45, 2.23, 5.66], [1.81, 4.97, 5.67], [5.04, 2.44, 3.07], [4.3, 6.21, 6.3], [3.5, 0.28, 8.34], [8.56, 6.47, 9.89], [1.65, 1.94, 3.18], [5.38, 1.14, 6.02], [3.5, 2.8, 9.4], [0.95, 4.46, 2.42], [0.85, 5.85, 10.76], [5.12, 8.37, 3.75], [3.44, 4.92, 3.6], [2.13, 9.25, 10.34], [7.2, 7.9, 0.79], [5.34, 5.59, 8.86], [6.04, 9.01, 6.47], [3.32, 9.51, 6.3], [0.66, 0.33, 8.92], [3.61, 4.48, 0.84], [10.41, 8.89, 10.45], [6.57, 4.83, 0.92], [5.9, 3.07, 8.19], [8.15, 3.13, 3.12], [8.55, 8.71, 7.86], [7.89, 6.57, 3.42]], "O": [[10.29, 5.58, 7.42], [6.34, 0.15, 8.73], [2.22, 6.64, 2.17], [10.59, 7.32, 5.14], [0.11, 9.1, 2.55], [9.45, 1.75, 0.66], [10.18, 4.68, 4.71], [8.44, 9.53, 2.65], [4.21, 3.66, 5.98], [2.35, 1.92, 6.35], [0.93, 8.76, 7.79], [4.49, 7.54, 1.33], [3.56, 7.75, 8.2], [2.62, 9.14, 2.18], [8.7, 2.06, 8.69], [3.27, 1.24, 1.04], [5.27, 8.66, 9.8], [10.0, 0.79, 3.34], [8.35, 8.55, 5.31], [6.43, 10.83, 3.73], [9.52, 4.45, 0.67], [8.11, 0.12, 6.29], [2.61, 5.41, 8.39], [8.14, 10.41, 10.83], [7.44, 3.19, 5.98], [2.37, 7.51, 4.47], [0.91, 0.33, 1.32], [3.33, 0.15, 4.02], [1.23, 2.56, 0.21], [0.72, 10.29, 5.23], [7.65, 5.98, 6.37]], "Sc": [[2.51, 0.88, 9.93], [5.66, 6.87, 10.65], [3.33, 2.13, 4.43], [6.56, 1.87, 4.37], [10.57, 2.85, 3.59], [9.66, 10.61, 1.4], [3.92, 9.25, 0.45], [6.22, 7.14, 4.96], [1.84, 0.04, 7.0], [10.1, 5.34, 9.44]], "Si": [[1.76, 1.73, 1.52], [2.59, 4.99, 2.08], [0.0, 5.31, 1.28], [7.66, 9.39, 6.6], [0.76, 9.47, 9.33], [4.0, 6.19, 8.05], [3.48, 5.02, 5.34]]}}, "density": {"method": "The volume that VASP's r²SCAN+rVV10 gave after the learned potential's quench.", "known_error": "It was 4% from the measured density (root mean square) in 45 oxide glasses and dense films.", "g_per_cm3": 7.26}, "thermal_conductivity": {"method": "Calculated by the harmonic theory of Allen and Feldman, in r²SCAN+rVV10 without spin, by our plane-wave PAW DFT code. That relaxed the cell's atoms again at its volume, to 0.003 eV/Å, and found its force constants by perturbation theory, at 500 eV and Γ. They were interpolated to 4×4×4 wavevectors, with the long-ranged forces of the Born charges. A mode's diffusivity sums its couplings to the others by the heat flux, and we gave that sum's delta function a Gaussian's standard deviation of 1.2 meV, which is four spacings of the lower half of the modes. The modes have Bose–Einstein statistics, and the structure is frozen at every temperature. Anharmonicity, the long free paths of sound waves, any electrons' heat and a film's interfaces are left out.", "known_error": "It usually reads low, and it failed its check on films. For about 55 bulk oxide glasses at room temperature, it gave a median 0.8 of the measured value, and 0.65 to 1.1 for eight in ten. About a quarter of those were measured as diffusivities, which we multiplied by our own heat capacities. For 19 oxide and nitride films the median was 0.8 too, but that range was 0.5 to 1.6, and it predicted the changes between one laboratory's films no better than assuming none. In–Zn and In–Ga–Zn oxides read 0.45 to 0.75, and no oxide of Hf or Zr could be checked. Other temperatures are nearly unchecked, and the cold values can be much lower still, as Si₃N₄'s was at 100 K.", "at_300_k_w_per_m_k": 0.78, "along_x_y_and_z_at_300_k_w_per_m_k": [0.781, 0.766, 0.795], "by_temperature_w_per_m_k": {"100 K": 0.368, "150 K": 0.515, "200 K": 0.631, "250 K": 0.717, "300 K": 0.78, "400 K": 0.862, "500 K": 0.909, "600 K": 0.937}}, "dielectric_response": {"method": "Perturbation theory in r²SCAN+rVV10 by our DFT code, on a shifted 2×2×2 mesh, with the ions' part from the harmonic modes at Γ. One soft mode can dominate that part in a cell.", "known_error": "These weren't themselves checked against measurements. In 356 oxide cells both constants were a median 2% above those of a method in VASP, whose static constant erred by about 25% against measured oxides. That one was 1.6 to 1.8 times too high for five of nine films with much La or Zr, and only 0.4 to 0.6 of the four highest measured constants, those of Nb₂O₅, SrTa₂O₆, LaLuO₃ and a bismuth borate.", "electronic_dielectric_constant": 5.37, "static_dielectric_constant": 20.3, "mean_born_charges_e": {"Al": 3.04, "Hf": 4.74, "N": -3.04, "O": -2.54, "Sc": 3.59, "Si": 3.35}}, "notes_on_the_results": {"remarks": ["1 of the 6 melts showed Bragg peaks at first, and ended amorphous only when cooled again, faster."]}, "run_times": ["r²SCAN+rVV10 relaxation, perturbation theory with a field and Allen–Feldman sums in our DFT code (104 atoms): 742 s on 16 vCPUs (AMD EPYC)."]}